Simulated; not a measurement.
{"formula": "YZrCu2", "space_group": "P4/mmm", "property": "orbital make-up of the electronic states", "method": {"name": "r²SCAN, with Löwdin's projections of the states", "program": "our DFT code", "known_error": "In our tests on 61 crystals, our DFT code and VASP agreed within 0.05 eV on a centre and 1 point on a share nine times in ten, but another choice of orbitals often changes a share by 10 to 60% of itself, and typically moves a centre by 0.1 eV, or by 0.3 for an early metal's d and 0.7 for a metal's p."}, "notes": ["Our DFT code projects the states on free atoms' orbitals, made orthogonal by Löwdin's method, and our own script averages over energy, so counts and shares are approximate.", "A shell's centre is the mean energy of the middle 80% of its filled states, over all its element's atoms, and its marks are the means around their 10% and 90% points. Its count includes its share of the bonds, so a formally empty shell has one too.", "Energies are from the Fermi level, and states are counted down to −12 eV, or −17 for Y 4d and Zr 4d. A shell may have gaps between its marks, so its centre is a mean and needn't be a level. Weight in a distant band can pull a mark far out, and the centre too.", "Densities of states are of both spins, and are converged to about 5%, except beside narrow peaks and in dips. Those at the Fermi level are averaged over about 0.1 eV, so beside a steep edge they take in its tail.", "The rest of the states lies in shells that aren't named, such as most elements' outer s, or in no orbital, as between the atoms. Most metals' empty p shells aren't projected on, so their neighbours' counts and shares take in part of that weight.", "The d shell of Y is wide enough to take in part of the neighbours' states, so its weight in the filled states and at the Fermi level can be too high."], "caution": "The crystal's structure or ground state is in some doubt; see the notes after the results.", "structure": {"cell": {"a": 3.356, "c": 6.749}, "sites": [["Y", "1a", 0, 0, 0], ["Zr", "1b", 0, 0, 0.5], ["Cu", "2h", 0.5, 0.5, 0.2851]], "relaxed_in": "r²SCAN", "starting_structure": "a calculated one from the Alexandria database"}, "values": {"filled_shells": {"Y 4d": {"electrons_per_atom": 2.3, "centre_eV": -2.02, "lower_mark_eV": -4.3, "upper_mark_eV": -0.4}, "Zr 4d": {"electrons_per_atom": 3.3, "centre_eV": -2.14, "lower_mark_eV": -4.4, "upper_mark_eV": -0.3}, "Cu 3d": {"electrons_per_atom": 9.6, "centre_eV": -3.38, "lower_mark_eV": -3.9, "upper_mark_eV": -2.7}}, "states_at_the_fermi_level_per_eV_per_atom": 0.72, "mean_states_per_eV_per_atom_in_ranges_from_the_fermi_level": {"−1.5 to 0 eV": 0.67, "−0.3 to 0 eV": 0.63, "0 to 0.3 eV": 1.07, "0 to 1.5 eV": 0.85}, "shares_at_the_fermi_level_percent": {"Zr 4d": 42, "Y 4d": 31, "Cu 3d": 8, "the rest": 18}, "states_at_the_fermi_level_per_eV_per_atom_of_its_element": {"Y 4d": 0.91, "Zr 4d": 1.22, "Cu 3d": 0.12}}, "ground_state": {"method": "r²SCAN", "program": "our DFT code", "energy_above_hull_meV_per_atom": 53, "magnetic_order": "antiferromagnetic", "kind_of_order_is_decided_in_this_method": false}, "notes_on_the_results": {"notes": ["Within 1.5 eV of the Fermi level the density of states, per eV and atom and averaged over about 0.1 eV, is highest (1.26) at +0.30 eV. It stays above half of that from −0.08 to +0.62 eV. Within 1.5 eV of the Fermi level it is lowest (0.22) at +0.85 eV.", "The remaining notes are on the crystal's structure and ground state.", "The magnetic order is undecided, since the lowest states are too close to rank with confidence. DFT often gives a metal weak moments that the real one lacks, so this one's may not be real."]}, "run_times": {"this_property": ["Our DFT code, r²SCAN single point with density of states (8 atoms, 363 k-points, 2,000-point k-mesh for the density of states, spin-polarised): 24 s on 16 vCPUs (AMD EPYC)."]}}